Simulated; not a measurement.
{"formula": "NaV3Br8", "space_group": "R-3m", "property": "magnetic ground state among collinear orders", "method": {"name": "r²SCAN+U+rVV10 (U = 1 eV on V)", "program": "dft", "known_error": "On oxides and halides with a U in our tests, it told rightly whether a magnet has a net moment or is an antiferromagnet in 158 of 184, missed measured ordered moments by 0.3 μB on average, and gave an order to 10 of 11 that really have none. Its competing phases and elements may have used any of our builds. Put on one zero, their energies agreed within 0.13 meV per atom in nine of ten, but about one magnetic run in fifty ended in another state."}, "notes": ["The moments are spins alone, and a site's is that within a sphere whose radius is about 0.4 of its atom's shortest bond.", "A label such as Br2 counts that element's sites, in the structure's order.", "The polarisation is averaged over about 0.1 eV."], "caution": "Some of these results are doubtful; see the notes after them.", "values": {"magnetic_order": "ferromagnetic", "kind_of_order_is_decided_in_this_method": true, "net_moment_μB_per_formula_unit": 8.0, "magnetisation_T": 0.3, "site_moments_μB": {"V": 2.39, "Br2": -0.03}, "spin_polarisation_at_fermi_level_percent": 100, "whole_band_gap_of_the_insulating_spin_eV": 4.35, "list_of_orders": [{"order": "parallel spins", "energy_meV_per_magnetic_atom": 0}, {"order": "spins opposed in none of the V–V pairs at 3.85 Å, all at 6.53 Å and none at 6.67 Å", "energy_meV_per_magnetic_atom": 4.8}, {"order": "spins opposed in 1/3 of the V–V pairs at 3.85 Å, 1/3 at 6.53 Å and 2/3 at 6.67 Å", "energy_meV_per_magnetic_atom": 15.2}, {"order": "spins opposed in 1/3 of the V–V pairs at 3.85 Å, 1/6 at 6.53 Å and 2/3 at 6.67 Å", "energy_meV_per_magnetic_atom": 18.0}]}, "structure": {"cell": {"a": 7.708, "c": 18.429}, "sites": [["Na", "3a", 0, 0, 0], ["V", "9e", 0.5, 0, 0], ["Br", "6c", 0, 0, 0.2528], ["Br", "18h", 0.1554, 0.8446, 0.5872]], "relaxed_in": "r²SCAN+U+rVV10 (U = 1 eV on V)", "starting_structure": "a guess, made by putting other elements into another crystal's structure, and relaxing or resizing it with learned potentials"}, "ground_state": {"method": "r²SCAN+U+rVV10", "program": "dft", "energy_above_hull_meV_per_atom": 21}, "notes_on_the_results": {"notes": ["By their coarse meshes of k-points, the list's energies can be several meV off.", "The crystal's relaxation began in space group C2/m with 12 atoms in the primitive cell, and ended within 0.03 Å of the higher symmetry of space group R-3m.", "This is the lowest state found from 14 collinear starts. The list's distances and energies, per V, are from rougher runs with fewer k-points, on the structure relaxed from parallel spins. With the two compared states relaxed and with the full k-points, the best other state lies 4.8 meV per V higher. The list leaves out further states, from +32 up.", "The electrons with a U may settle in several states, and this is the lowest that a search found in this cell.", "The ground state's Fermi level lies about 0.2 eV below a gap of about 2.1 eV, with 1 hole between them for every 12 atoms. It is a half-metal, with its gap in the minority spin.", "The crystal comes out as a metal with its U, which suits insulators: a U favours moments, and an order of charges or orbitals that would open a gap can be missed."]}}